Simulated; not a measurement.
{"title": "On HfF₄(-111), one Hf atom takes 1 NMe₂ in exchange for the surface's halide", "sort": "ligand exchange", "process": "A model of a step in thermal atomic layer etching. Materials and reagents are varied systematically, so this pair needn't be a known or workable etch.", "surface": "HfF₄(-111). The reacting atom is one of the top Hf atoms, chosen for its low coordination. It starts with 6 F as neighbours, of which 2 F are terminal.", "notation": "Each energy is that of its equation's right side less the left, so it's negative where energy is released. What isn't in square brackets is a gas. NMe₂ is dimethylamide.", "series": [{"series": "On fluorides and fluorinated surfaces, a metal atom takes 1 NMe₂ in exchange for the surface's halide", "what_changes": "the surface", "here": "HfF₄(-111)"}, {"series": "On surfaces of HfF₄, a metal atom takes 1 NMe₂ in exchange for the surface's halide", "what_changes": "the face or the site", "here": "HfF₄(-111)"}, {"series": "On HfF₄(-111), one Hf atom takes 1 of an anionic ligand in exchange for the surface's halide", "what_changes": "the ligand", "here": "NMe₂"}, {"series": "On HfF₄(-111), one Hf atom takes one NMe₂ after another", "what_changes": "their number", "here": 1}], "method": {"slab": "The slab was cut from the crystal, at r²SCAN+rVV10's lattice, as a stoichiometric and nonpolar one whose ending the learned potential PET-MAD chose. Both its sides were relaxed in r²SCAN+rVV10 before its lowest atoms were held. For this record DFT relaxed all but the 69 held atoms of the slab's 195 (Hf₃₉F₁₅₆), in a periodic cell of 12.51 by 15.25 Å at 111° (1.78 nm²) that is 35 Å high.", "dft": "Plane-wave PAW DFT in our DFT code, with a cutoff of 570 eV (around which the plane waves fade out), the Γ point alone, Gaussian smearing of 0.02 eV and a dipole correction. Each gas is one molecule in a box, at the same cutoff. Structures were converged on r²SCAN+rVV10's own forces, to 0.03 eV/Å unless a doubt says otherwise, by our optimiser, in which a learned potential only chooses the next point. Each energy is then a single point with a search for lower electronic states, magnetic ones included. The values in HSE06-D3(BJ), rev-vdW-DF2, RPBE and ωB97M-V are such single points on r²SCAN+rVV10's structures, and not those methods' own minima or saddles. RPBE has no dispersion term, so can put a state that dispersion binds, as it does a large adsorbed molecule, far too high.", "search": "Each changed surface was searched with the potential PET-MAD-S 1.6, learned from r²SCAN without spin, with D3(BJ) added, in 144 to 480 relaxations from random starts, short hot dynamics, ligands placed anew and hops of anions. Only forms in which every ligand is whole and bonded to the reacting atom, and no other metal atom has moved by over 1.6 Å, were counted. Those counts include a deeper search, from new starts and with more moves of anions, for the surface without its Hf atom and 4 F. The vacancy was also searched without the limit on moves, which gained 0.1 eV at most. Molecules' shapes and spins were searched with the learned potential OrbMol-v2. DFT relaxed the lowest one or few of each, and its own lowest is given. A lower form may exist.", "crystal": "The bulk crystal is HfF₄ in the space group C2/c, relaxed in r²SCAN+rVV10, with a 3×3×4 mesh of k-points."}, "known_errors": ["This sort missed our check against the temperatures at which chlorosilanes and TiCl₄ begin to etch fluoride powders, which tests only an order. Over 17 cases, the energy of an atom's whole removal from one flat face in r²SCAN+rVV10 put 28 of 38 like pairs (74%) in the measured order, where the mark was 75% and chance gives 50%. Those cases rest on seven slabs, and no other ligand or sort of surface was tested.", "A search with twice the effort and another seed led DFT to a form of one of the changed surfaces over 0.1 eV lower in 11 of 46 repeated cases (by up to 1.33 eV). Those repeats were made without any deeper search. On halides, slabs with 1.5 to 2.1 times the atoms changed 12 cases' energies by 0.076 eV on average (2.1% of their mean size), and by at most 0.22. VASP, on the same structures and where it found the same total moments, changed 26 cases' energies by 0.035 eV on average (1.3% of their mean size), and by at most 0.18. A finer k-mesh changed 24 cases' energies by 0.007 eV on average (0.2% of their mean size), and by at most 0.08.", "With two or more ligands on the atom, one search alone can miss a far lower form. ", "Molecules and crystals passed our check of the changes between like cases, against measured or tabulated enthalpies, which include the vibrations that these energies lack. r²SCAN+rVV10's mean errors, with their shares of the enthalpies' mean size, were 0.17 eV (5%) for 19 sublimations of halides, 0.10 eV (9%) for 13 gaseous dimers and adducts, 0.31 eV (33%) for 9 gas reactions that each exchange two to four F for Cl (half of it from InF₃ alone) and 0.33 eV (35%) for 4 reactions that form gaseous acetylacetonates. In the first two groups its values mostly lie above the enthalpies. On r²SCAN+rVV10's structures the four shares were 4, 8, 50 and 52% in HSE06-D3(BJ); 11, 10, 39 and 46% in rev-vdW-DF2; 43, 42, 41 and 53% in RPBE; 4, 5, 35 and 24% in ωB97M-V.", "Energies are electronic ones, extrapolated to no smearing, with no zero-point, thermal or entropy terms and no spin–orbit coupling. They hold for this slab and coverage, and the slab's size wasn't varied for this case.", "These are differences between minima. No barrier was calculated, nor any decomposition of the ligands, and each gas is the one written molecule, though some would condense or form larger ones."], "values": [{"quantity": "energy to take up the last ligand from its acid", "definition": "[the starting surface] + HNMe₂ → [the surface with 1 NMe₂ on its Hf atom and 1 F fewer] + HF", "eV": {"r²SCAN+rVV10": 0.74, "HSE06-D3(BJ)": 0.68, "rev-vdW-DF2": 0.73, "RPBE": 1.2, "ωB97M-V": 0.74}, "agreement": "The 4 methods with dispersion agree on the sign, and span 0.06 eV, or 8% of r²SCAN+rVV10's value. RPBE, without dispersion, has the same sign as r²SCAN+rVV10."}, {"quantity": "energy for the atom to leave with its ligands", "definition": "[the surface with 1 NMe₂ on its Hf atom and 1 F fewer] → [the surface without its Hf atom and 4 F] + HfF₃(NMe₂)", "eV": {"r²SCAN+rVV10": 3.32, "HSE06-D3(BJ)": 3.16, "rev-vdW-DF2": 2.67, "RPBE": 1.14, "ωB97M-V": 3.31}, "agreement": "The 4 methods with dispersion agree on the sign, and span 0.65 eV, or 20% of r²SCAN+rVV10's value. RPBE, without dispersion, has the same sign as r²SCAN+rVV10."}, {"quantity": "energy for the atom to leave as its plain halide", "definition": "[the starting surface] → [the surface without its Hf atom and 4 F] + HfF₄", "eV": {"r²SCAN+rVV10": 2.96, "HSE06-D3(BJ)": 2.79, "rev-vdW-DF2": 2.35, "RPBE": 1.16, "ωB97M-V": 2.95}, "agreement": "The 4 methods with dispersion agree on the sign, and span 0.61 eV, or 21% of r²SCAN+rVV10's value. RPBE, without dispersion, has the same sign as r²SCAN+rVV10."}, {"quantity": "energy of the whole removal from this site", "definition": "[the starting surface] + HNMe₂ → [the surface without its Hf atom and 4 F] + HfF₃(NMe₂) + HF", "eV": {"r²SCAN+rVV10": 4.06, "HSE06-D3(BJ)": 3.83, "rev-vdW-DF2": 3.4, "RPBE": 2.33, "ωB97M-V": 4.05}, "agreement": "The 4 methods with dispersion agree on the sign, and span 0.66 eV, or 16% of r²SCAN+rVV10's value. RPBE, without dispersion, has the same sign as r²SCAN+rVV10."}, {"quantity": "energy of the whole removal from the bulk crystal", "definition": "[one Hf atom's share of the bulk crystal] + HNMe₂ → HfF₃(NMe₂) + HF", "eV": {"r²SCAN+rVV10": 3.83, "HSE06-D3(BJ)": 3.42, "rev-vdW-DF2": 3.03, "RPBE": 1.66, "ωB97M-V": 3.87}, "agreement": "The 4 methods with dispersion agree on the sign, and span 0.84 eV, or 22% of r²SCAN+rVV10's value. RPBE, without dispersion, has the same sign as r²SCAN+rVV10."}, {"quantity": "energy to take up the last ligand from another reagent", "definition": "[the starting surface] + Ga(NMe₂)₃ → [the surface with 1 NMe₂ on its Hf atom and 1 F fewer] + GaF(NMe₂)₂", "eV": {"r²SCAN+rVV10": 0.01, "HSE06-D3(BJ)": -0.01, "rev-vdW-DF2": 0.04, "RPBE": 0.29, "ωB97M-V": 0.04}, "agreement": "The 4 methods with dispersion lie on both sides of zero, and span 0.05 eV."}, {"quantity": "energy of the whole removal from this site by that reagent", "definition": "[the starting surface] + Ga(NMe₂)₃ → [the surface without its Hf atom and 4 F] + HfF₃(NMe₂) + GaF(NMe₂)₂", "eV": {"r²SCAN+rVV10": 3.32, "HSE06-D3(BJ)": 3.15, "rev-vdW-DF2": 2.71, "RPBE": 1.42, "ωB97M-V": 3.35}, "agreement": "The 4 methods with dispersion agree on the sign, and span 0.64 eV, or 19% of r²SCAN+rVV10's value. RPBE, without dispersion, has the same sign as r²SCAN+rVV10."}], "states": {"about": "All of these are r²SCAN+rVV10's, unless a key names another method. An atom's number is its place in the cell, and a bonded neighbour is any atom within about 1.3 times the sum of the covalent radii. A slab's gap and edges are those of the whole thin slab at its k-points, surface states and underside included, so they aren't the material's own. Where a molecule has no bound empty level, its LUMO is a state of its box. The dipole is the whole cell's, and is positive where its positive end is on top. Numbers differ from state to state. Positions are those of the reacting atom, its ligands and their bonded neighbours, or of the atoms around a vacancy, with the vacuum along +z.", "each": [{"state": "the starting surface", "formula": "Hf₃₉F₁₅₆", "bonded_neighbours_Å": {"Hf13": "F174 1.88, F175 1.88, F153 2.07, F76 2.08, F77 2.09, F82 2.13"}, "bonds_that_tie_it_to_the_surface_Å": {"Hf13": [2.07, 2.08, 2.09, 2.13]}, "bader_charges_e": {"Hf13": 2.89}, "gap_eV": {"r²SCAN+rVV10": 6.02, "HSE06-D3(BJ)": 7.61}, "band_edges_from_the_vacuum_eV": {"r²SCAN+rVV10": {"highest_filled": -10.51, "lowest_empty": -4.49}, "HSE06-D3(BJ)": {"highest_filled": -11.7, "lowest_empty": -4.09}}, "dipole_e_Å": -0.11, "positions_Å": "Hf13 6.33 10.29 19.48; F76 5.63 12.05 18.63; F77 7.32 10.35 17.64; F82 4.81 9.64 18.13; F153 6.89 8.31 19.21; F174 7.81 11.00 20.38; F175 5.08 10.06 20.86"}, {"state": "the surface with 1 NMe₂ on its Hf atom and 1 F fewer", "formula": "Hf₃₉C₂H₆NF₁₅₅", "other_starts_relaxed_by_dft_lie_higher_by_eV": [0.0, 0.01, 0.07], "bonded_neighbours_Å": {"Hf13": "F174 1.89, F77 2.09, F76 2.10, F153 2.11, F82 2.19, N195 1.98"}, "bonds_that_tie_it_to_the_surface_Å": {"Hf13": [2.09, 2.1, 2.11, 2.19]}, "ligands'_bonds_to_metal_atoms_Å": ["NMe₂: N195–Hf13 1.98"], "rise_from_its_starting_place_Å": 0.03, "bader_charges_e": {"Hf13": 2.75, "N195": -1.26, "sum over the ligands": -0.44}, "gap_eV": {"r²SCAN+rVV10": 2.38, "HSE06-D3(BJ)": 3.41}, "band_edges_from_the_vacuum_eV": {"r²SCAN+rVV10": {"highest_filled": -6.5, "lowest_empty": -4.13}, "HSE06-D3(BJ)": {"highest_filled": -7.14, "lowest_empty": -3.73}}, "dipole_e_Å": 0.25, "positions_Å": "Hf13 6.36 10.31 19.50; F76 5.62 12.07 18.63; F77 7.33 10.40 17.65; F82 4.81 9.68 18.10; F153 6.93 8.30 19.16; F174 5.17 9.86 20.89; N195 7.86 11.09 20.53; C196 8.13 10.76 21.93; C197 8.83 12.05 20.02; H198 7.38 10.06 22.31; H199 8.11 11.66 22.55; H200 9.11 10.29 22.03; H201 9.84 11.62 20.02; H202 8.82 12.96 20.62; H203 8.57 12.33 18.99"}, {"state": "HNMe₂", "formula": "C₂H₇N", "bonded_neighbours_Å": {"H1": "N2 1.01"}, "bader_charges_e": {"H1": 0.34, "N2": -1.03}}, {"state": "HF", "formula": "HF", "bonded_neighbours_Å": {"H1": "F2 0.92"}, "bader_charges_e": {"H1": 0.72, "F2": -0.72}}, {"state": "the surface without its Hf atom and 4 F", "formula": "Hf₃₈F₁₅₂", "other_starts_relaxed_by_dft_lie_higher_by_eV": [0.0, 0.03, 0.03, 0.12], "bonded_neighbours_Å": {"F170": "Hf32 2.03, Hf9 2.42", "F75": "Hf35 2.17, Hf11 2.18", "Hf9": "8 F at 1.87 to 2.57", "Hf35": "F174 1.87, F149 2.04, F161 2.04, F155 2.13, F139 2.15, F75 2.17, F152 2.21", "Hf32": "F170 2.03, F152 2.04, F79 2.04, F80 2.07, F73 2.10, F154 2.11, F142 2.14", "F149": "Hf35 2.04, Hf20 2.21", "Hf20": "8 F at 1.90 to 2.27"}, "gap_eV": {"r²SCAN+rVV10": 6.05, "HSE06-D3(BJ)": 7.62}, "dipole_e_Å": 0.03, "positions_Å": "Hf9 4.80 12.93 17.19; Hf20 10.87 8.55 17.15; Hf32 4.08 8.89 16.50; Hf35 7.25 6.85 17.81; F75 7.18 8.93 17.17; F149 9.14 7.55 18.10; F170 4.79 10.53 17.47"}, {"state": "HfF₃(NMe₂)", "formula": "HfC₂H₆NF₃", "bonded_neighbours_Å": {"Hf1": "F4 1.90, F3 1.90, F2 1.90, N5 1.99"}, "bader_charges_e": {"Hf1": 2.66, "F2": -0.72, "F3": -0.72, "F4": -0.71, "N5": -1.29}, "homo_lumo_gap_eV": {"r²SCAN+rVV10": 4.96, "HSE06-D3(BJ)": 5.78}, "positions_Å": "Hf1 7.86 9.25 9.48; F2 7.31 10.75 8.45; F3 6.28 8.40 10.15; F4 9.09 9.70 10.85; N5 8.76 7.96 8.26; C6 10.10 7.42 8.30; C7 7.98 7.47 7.14; H8 10.66 7.66 7.38; H9 10.09 6.33 8.41; H10 10.66 7.83 9.15; H11 8.43 7.74 6.18; H12 6.96 7.89 7.15; H13 7.88 6.38 7.17"}, {"state": "HfF₄", "formula": "HfF₄", "bonded_neighbours_Å": {"Hf1": "F5 1.89, F2 1.89, F4 1.89, F3 1.89"}, "bader_charges_e": {"Hf1": 2.78, "F5": -0.69}}, {"state": "Ga(NMe₂)₃", "formula": "GaC₆H₁₈N₃", "bonded_neighbours_Å": {"Ga1": "N11 1.81, N20 1.81, N2 1.81"}, "bader_charges_e": {"Ga1": 1.65, "N20": -1.27}}, {"state": "GaF(NMe₂)₂", "formula": "GaC₄H₁₂N₂F", "bonded_neighbours_Å": {"Ga1": "F2 1.76, N3 1.79, N12 1.79"}, "bader_charges_e": {"Ga1": 1.75, "F2": -0.75, "N12": -1.28}}]}, "run_times": ["r²SCAN+rVV10 relaxation in our DFT code, with the learned potential PET-MAD choosing the steps, 15 runs (190 to 203 atoms): 114 to 1,067 s each on 16 vCPUs (AMD EPYC, Intel Xeon).", "r²SCAN+rVV10 single point in our DFT code, with a search for lower electronic states, 15 runs (190 to 203 atoms): 252 to 845 s each on 16 vCPUs (AMD EPYC, Intel Xeon, Intel Xeon Platinum 8375C).", "search for low forms with the learned potential PET-MAD and D3(BJ), 6 runs (190 to 203 atoms): 4,470 to 8,924 s each on 16 vCPUs (AMD EPYC).", "rev-vdW-DF2 single point in our DFT code, with a search for lower electronic states, 4 runs (190 to 203 atoms): 109 to 294 s each on 16 vCPUs (AMD EPYC, Intel Xeon).", "RPBE single point in our DFT code, with a search for lower electronic states, 4 runs (190 to 203 atoms): 140 to 234 s each on 16 vCPUs (AMD EPYC, Intel Xeon).", "HSE06-D3(BJ) single point in our DFT code, with a search for lower electronic states (195 atoms): 31 s on one H200.", "ωB97M-V single point in our DFT code, with a search for lower electronic states (195 atoms): 111 s on one H200.", "HSE06-D3(BJ) single point in our DFT code, with a search for lower electronic states, 3 runs (190 to 203 atoms): 33 to 52 s each on one H100.", "ωB97M-V single point in our DFT code, with a search for lower electronic states, 3 runs (190 to 203 atoms): 108 to 123 s each on one H100.", "search for a molecule's low forms with the learned potential OrbMol-v2, 6 runs (2 to 28 atoms): 16 to 105 s each on 8 vCPUs (AMD EPYC, Intel Xeon).", "r²SCAN+rVV10 relaxation of a molecule in our DFT code, with the learned potential OrbMol-v2 choosing the steps, 6 runs (2 to 28 atoms): 12 to 84 s each on 16 vCPUs (AMD EPYC).", "r²SCAN+rVV10 single point of a molecule in our DFT code, with a search for lower electronic states, 4 runs (2 to 13 atoms): 32 to 144 s each on 8 vCPUs (AMD EPYC).", "rev-vdW-DF2 single point of a molecule in our DFT code, with a search for lower electronic states, 4 runs (2 to 13 atoms): 18 to 73 s each on 8 vCPUs (AMD EPYC).", "RPBE single point of a molecule in our DFT code, with a search for lower electronic states, 4 runs (2 to 13 atoms): 9 to 48 s each on 8 vCPUs (AMD EPYC).", "HSE06-D3(BJ) single point of a molecule in our DFT code, with a search for lower electronic states, 2 runs (2 to 10 atoms): 19 to 29 s each on 8 vCPUs (AMD EPYC).", "ωB97M-V single point of a molecule in our DFT code, with a search for lower electronic states, 2 runs (2 to 10 atoms): 66 to 83 s each on 8 vCPUs (AMD EPYC).", "HSE06-D3(BJ) single point of a molecule in our DFT code, with a search for lower electronic states, 4 runs (5 to 28 atoms): 11 to 15 s each on one H200.", "ωB97M-V single point of a molecule in our DFT code, with a search for lower electronic states, 3 runs (13 to 28 atoms): 17 to 29 s each on one H200.", "ωB97M-V single point of a molecule in our DFT code, with a search for lower electronic states (5 atoms): 17 s on one H100.", "r²SCAN+rVV10 single point of a molecule in our DFT code, with a search for lower electronic states, 2 runs (20 to 28 atoms): 36 to 44 s each on 16 vCPUs (AMD EPYC).", "rev-vdW-DF2 single point of a molecule in our DFT code, with a search for lower electronic states, 2 runs (20 to 28 atoms): 24 s each on 16 vCPUs (AMD EPYC).", "RPBE single point of a molecule in our DFT code, with a search for lower electronic states, 2 runs (20 to 28 atoms): 15 to 16 s each on 16 vCPUs (AMD EPYC).", "r²SCAN+rVV10 single point of the bulk crystal in our DFT code, with a search for lower electronic states (30 atoms): 32 s on 16 vCPUs (AMD EPYC).", "rev-vdW-DF2 single point of the bulk crystal in our DFT code, with a search for lower electronic states (30 atoms): 13 s on 16 vCPUs (AMD EPYC).", "RPBE single point of the bulk crystal in our DFT code, with a search for lower electronic states (30 atoms): 12 s on 16 vCPUs (AMD EPYC).", "HSE06-D3(BJ) single point of the bulk crystal in our DFT code, with a search for lower electronic states (30 atoms): 26 s on one H200.", "ωB97M-V single point of the bulk crystal in our DFT code, with a search for lower electronic states (30 atoms): 43 s on one H200."]}